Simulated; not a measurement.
{"formula": "C16H21ClNRu", "space_group": "P-1", "property": "band gap", "method": {"name": "HSE06, without phonons or spin–orbit coupling, but for the values that name the coupling", "program": "dft", "known_error": ""}, "notes": ["In our tests on eight semiconductors of Ru or Ir, HSE06's gaps were 0.3 eV wider than measured on average, and r²SCAN's were the nearer in six.", "Coordinates of k are in the reciprocal axes of the conventional cell."], "structure": {"cell": {"a": 9.17, "b": 9.331, "c": 10.088, "alpha": 63.58, "beta": 81.84, "gamma": 68.63}, "sites": [["N", "2i", 0.0931, 0.4406, 0.1473], ["H", "2i", 0.0087, 0.6189, 0.341], ["H", "2i", 0.0499, 0.7599, 0.1629], ["H", "2i", 0.0286, 0.1498, 0.282], ["H", "2i", 0.0605, 0.049, 0.0872], ["H", "2i", 0.0914, 0.1597, 0.7269], ["H", "2i", 0.1225, 0.57, 0.5511], ["H", "2i", 0.1265, 0.5381, 0.1365], ["H", "2i", 0.148, 0.9097, 0.5203], ["H", "2i", 0.2406, 0.9593, 0.1851], ["H", "2i", 0.2282, 0.9221, 0.0299], ["H", "2i", 0.2601, 0.6369, 0.5918], ["H", "2i", 0.3243, 0.4771, 0.527], ["H", "2i", 0.2891, 0.4287, 0.3188], ["H", "2i", 0.3402, 0.9258, 0.656], ["H", "2i", 0.3922, 0.0903, 0.2297], ["H", "2i", 0.4115, 0.1879, 0.5549], ["H", "2i", 0.4515, 0.5652, 0.756], ["H", "2i", 0.4107, 0.6299, 0.237], ["H", "2i", 0.4469, 0.5928, 0.0765], ["H", "2i", 0.4514, 0.9872, 0.8711], ["H", "2i", 0.4834, 0.7904, 0.868], ["Ru", "2i", 0.1357, 0.4419, 0.9385], ["C", "2i", 0.0426, 0.2658, 0.7584], ["C", "2i", 0.1129, 0.1563, 0.3422], ["C", "2i", 0.1526, 0.3033, 0.2846], ["C", "2i", 0.1681, 0.2798, 0.8258], ["C", "2i", 0.181, 0.0225, 0.4752], ["C", "2i", 0.187, 0.017, 0.0753], ["C", "2i", 0.2393, 0.5263, 0.5977], ["C", "2i", 0.2283, 0.1703, 0.9742], ["C", "2i", 0.2547, 0.3952, 0.7538], ["C", "2i", 0.2588, 0.3141, 0.364], ["C", "2i", 0.2891, 0.0317, 0.5523], ["C", "2i", 0.3275, 0.1789, 0.4959], ["C", "2i", 0.3558, 0.2156, 0.9935], ["C", "2i", 0.373, 0.3514, 0.8591], ["C", "2i", 0.4579, 0.1285, 0.1286], ["C", "2i", 0.4977, 0.4284, 0.8244], ["Cl", "2i", 0.1879, 0.7072, 0.8906]], "relaxed_in": "r²SCAN+rVV10", "starting_structure": "a measured one from the Crystallography Open Database"}, "values": {"band_gap_eV": 2.07, "gap_type": "indirect, but nearly direct", "valence_top_at": "zone-boundary point k = (0.5, 0.5, 0.5)", "conduction_bottom_at": "zone-boundary point k = (0, 0, 0.5)", "least_direct_gap_eV": 2.09, "least_direct_gap_at": "zone-boundary point k = (0, 0.5, 0)", "band_gap_with_spin_orbit_eV": 2.07}, "ground_state": {"method": "r²SCAN+rVV10", "program": "dft", "energy_above_hull_meV_per_atom": 134, "band_gap_eV": 1.12, "magnetic_order": "none"}, "notes_on_the_results": {"notes": ["Spin–orbit coupling doesn't change the gap in r²SCAN on this structure, and so is taken not to change HSE06's."]}, "run_times": {"this_property": ["HSE06 single point with band energies (80 atoms, 12 k-points, bands at 6 k-points): 79 s on 32 vCPUs (Intel Xeon).", "r²SCAN single point, 2 runs (80 atoms): 20 s (18 k-points) and 49 s (60 k-points) on 16 vCPUs (Intel Xeon).", "r²SCAN single point with band energies, 2 runs (80 atoms, 18 k-points): 30 s (bands at 70 k-points) and 33 s (bands at 31 k-points) on 16 vCPUs (Intel Xeon).", "r²SCAN+SOC single point with band energies (80 atoms, 18 k-points, with a search for the band edges over many further k-points): 53 s on 16 vCPUs (Intel Xeon).", "Together these used 91 vCPU-minutes.", "Of these, the runs added for a study of the band edges with spin–orbit coupling (methods run: r²SCAN, r²SCAN+SOC) used 49 vCPU-minutes.", "A calculation may also rest on runs that weren't added for it."]}}